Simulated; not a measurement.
{"formula": "Ra2La2MnW2O12", "space_group": "R-3m", "property": "relaxed structure and formation energy", "method": {"name": "r²SCAN+U (U = 1.7 eV on Mn and 3 eV on W)", "program": "dft", "known_error": "On oxides and halides with a U in our tests, it missed measured formation enthalpies by 0.03 eV per atom and volumes by 1% on average."}, "notes": ["DFT took every step of the relaxation. No distortion of lower symmetry was looked for, except any that an order of spins or orbitals brings, so the crystal may be unstable against one.", "The values with spin–orbit coupling rest on a further run, with no atom moved and the spins started along c. All the others leave it out.", "The hull is built from a list of measured and predicted phases of these elements, in the same method. Most of those were relaxed by a learned potential and then loosely by DFT, which in a few left the potential's cell as it was.", "The energies of the metals with a U, and of O₂, F₂ and Cl₂, each have a shift that is fitted to measured formation enthalpies.", "A label such as O1 counts that element's sites, in the structure's order.", "The formation energy is relative to bcc Ra, double hcp La, Mn's fitted energy, W's fitted energy and O₂'s fitted energy.", "Our list of phases has no other structure of this formula, so none was compared.", "Nearly all the compounds of Ra from which the hull is built are copies of like elements' compounds, so a missing competing phase is likelier than usual.", "Radium has no stable isotope, so this crystal is radioactive.", "Its gap is called direct or indirect in the zone of the magnetic cell, which is twice as large as the crystal's primitive cell and folds its bands.", "The formation energy isn't corrected for spin–orbit coupling.", "In our tests on oxides of divalent Mn or Ni, the gap in r²SCAN with a U was mostly too narrow, by up to 1.8 eV.", "r²SCAN+U can choose the wrong magnetic order, or give one to a crystal that really has none."], "structure": {"cell": {"a": 5.767, "c": 27.847}, "sites": [["Ra", "6c", 0, 0, 0.1331], ["La", "6c", 0, 0, 0.2953], ["Mn", "3a", 0, 0, 0], ["W", "6c", 0, 0, 0.4182], ["O", "18h", 0.1508, 0.8492, 0.6289], ["O", "18h", 0.164, 0.836, 0.4491]], "relaxed_in": "r²SCAN+U (U = 1.7 eV on Mn and 3 eV on W)", "before_relaxation": {"source": "a guess, made by putting other elements into another crystal's structure, with its cell estimated from like compounds, by learned potentials and a fit to DFT's volumes", "space_group": "R-3m", "cell": {"a": 5.781, "c": 27.983}, "sites": [["Ra", "6c", 0, 0, 0.1335], ["La", "6c", 0, 0, 0.2944], ["Mn", "3a", 0, 0, 0], ["W", "6c", 0, 0, 0.4203], ["O", "18h", 0.1522, 0.8478, 0.6279], ["O", "18h", 0.1664, 0.8336, 0.4514]]}}, "values": {"formation_energy_eV_per_atom": -2.941, "energy_above_hull_meV_per_atom": 35, "band_gap_eV": 1.78, "gap_is_direct": false, "least_direct_gap_eV": 1.8, "density_g_per_cm3": 8.35, "volume_Å3_per_atom": 14.07, "magnetic_order": "antiferromagnetic", "kind_of_order_is_decided_in_this_method": true, "net_moment_μB_per_formula_unit": 0.0, "band_gap_with_spin_orbit_eV": 1.75, "dimensions_of_bonding": 3, "is_polar": false, "nearest_neighbours_Å": {"W–O": 1.85, "Mn–O": 2.1, "La–O": 2.59, "Ra–O": 2.9}, "neighbours": {"Ra": "12 O (3 at 2.90, 6 at 2.92 and 3 at 3.22 Å) [RaO₁₂ anticuboctahedron]", "La": "12 O (3 at 2.59, 3 at 2.75 and 6 at 2.89 Å) [LaO₁₂ cuboctahedron]", "Mn": "6 O at 2.10 Å [MnO₆ octahedron, angles 83 to 97°]", "W": "6 O (3 at 1.85 and 3 at 2.00 Å) [WO₆ octahedron, angles 82 to 100°]", "O1": "1 W at 2.00 Å, 1 Mn at 2.10 Å (W–O–Mn 169°), 3 La (1 at 2.59 and 2 at 2.89 Å) and 1 Ra at 3.22 Å", "O2": "1 W at 1.85 Å, 1 La at 2.75 Å and 3 Ra (1 at 2.90 and 2 at 2.92 Å)"}, "shortest_distances_of_other_pairs_Å": {"La–W": 3.42, "La–Mn": 3.49, "Ra–W": 3.59, "Ra–Mn": 3.71, "Ra–Ra": 3.82, "La–La": 3.95}, "lowest_mixture_of_other_formulas": [{"formula": "Ra2MnWO6", "space_group": "Fm-3m", "share_of_atoms": 0.526, "formation_energy_eV_per_atom": -2.709, "structure_is_by_analogy": true}, {"formula": "La2WO6", "space_group": "P2_12_12_1", "share_of_atoms": 0.474, "formation_energy_eV_per_atom": -3.272, "structure_is_from": "the Materials Project"}], "energy_above_that_mixture_meV_per_atom": 35}, "notes_on_the_results": {"notes": ["Through its 12 O, Ra shares faces with 3 Ra, 4 La, 1 Mn and 3 W, and corners with 6 Ra, 3 La and 3 W. Through its 12 O, La shares faces with 4 Ra, 3 La, 3 Mn and 4 W, and corners with 3 Ra and 6 La. Through its 6 O, Mn shares faces with 2 Ra and 6 La, and corners with 6 W. Through its 6 O, W shares faces with 3 Ra and 4 La, and corners with 3 Ra and 3 Mn.", "The relaxed crystal is itself among the listed phases, one built by analogy with a form of Ba₂La₂MnW₂O₁₂.", "Occupations of the d shells' natural orbitals, out of 1 for each spin, with U = 1.7 eV on Mn and 3 eV on W: Mn, majority 0.99 × 3, 0.97 × 2 and minority 0.10 × 2, 0.04 × 2, 0.03; W, 0.41, 0.40, 0.35 × 2, 0.33 in both spins."]}, "run_times": {"relaxation_and_ground_state": ["r²SCAN+U single point, 3 runs (spin-polarised): from 35 s (19 atoms, 32 k-points, light settings) to 70 s (19 atoms, 32 k-points) on 4 vCPUs (Intel Xeon), summing to 2.8 min.", "r²SCAN+U single point, 5 runs (spin-polarised): from 19 s (38 atoms, 16 k-points, light settings) to 1.8 min (38 atoms, 100 k-points) on 16 vCPUs, summing to 4.3 min.", "r²SCAN+U relaxation (19 atoms, 32 k-points, spin-polarised, 7 steps): 74 s on 16 vCPUs (Intel Xeon).", "r²SCAN+U single point with band energies, 4 runs (38 atoms, spin-polarised): from 43 s (12 k-points, bands at 13 k-points) to 4.2 min (100 k-points, bands at 73 k-points) on 16 vCPUs, summing to 8.4 min.", "r²SCAN+U+SOC single point with band energies (38 atoms, 12 k-points, bands at 13 k-points): 12 min on 16 vCPUs (Intel Xeon).", "Together these used 7.0 vCPU-hours."]}}